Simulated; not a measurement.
{"series": "A free film of a compound in the phase antipolar orthorhombic (Pbca) with (011) faces, 5 layers of cations thick, at its crystal's own lattice, bare", "what_changes": "the compound", "about": "These values are gathered from the members' own records, and the series may have further members that aren't given here. A pair of members is compared in the methods that have both. The methods disagree on it if two put it in opposite orders, each by more than any stated margin, and it's otherwise too close to tell if one is within that margin. Signs are counted likewise. A percentage is null where the mean size is within the margin. Agreement between methods doesn't show that they're right.", "quantities": [{"quantity": "the mean surface energy of its two faces, in J/m²", "methods_and_checks": ["Single points, in VASP unless another code is named, on r²SCAN+rVV10 structures that the learned potential PET-MAD searched, at 0 K with static nuclei. One-shot HSE06 is HSE06's energy and levels on r²SCAN+rVV10's orbitals, without self-consistency. r²SCAN+rVV10's bare surface energies, as means over Wulff shapes, against 17 measured on oxides, nearly all by calorimetry on powders: 28% off on average (our mark is 25%), and 7 are too large in size; the changes between them are 79% off (mark 50%), and 37 of 49 go the right way. This missed our marks. The measurements disagree too: monoclinic ZrO2 has 3.45 J/m² by its heat of solution (Radha et al., 2009), and 1.93 by that of adsorbing water (Drazin and Castro, 2015). r²SCAN+rVV10's shifts of the outer atoms, against 18 from diffraction on TiO2, Al2O3, MgO and ZnO: 64% off on average (our mark is 40%), and 12 are too large in size; 16 of 18 have the right sign. This missed our marks. A search with twice the effort, from another seed, found a lower form, by over 0.02 J/m², in 0 of 40 bare films that keep their phase. The largest gain was 0.00 J/m², or 0% of their mean surface energy. The records give the forms so found, but a film with no such start may have missed as much."], "members": [{"member": "HfO2", "note": "It was cut through a plane of cations, which left at least one face grooved or stepped, with its outer plane only partly filled. Its layers here are equal groups of cations in order of their heights as cut, and one may span two planes.", "r²SCAN+rVV10": 1.992, "r²SCAN": 1.709, "PBEsol": 1.595, "LDA": 1.858, "one-shot HSE06": 1.54}, {"member": "ZrO2", "note": "It was cut through a plane of cations, which left at least one face grooved or stepped, with its outer plane only partly filled. Its layers here are equal groups of cations in order of their heights as cut, and one may span two planes.", "r²SCAN+rVV10": 1.797, "r²SCAN": 1.538, "PBEsol": 1.447, "LDA": 1.708, "one-shot HSE06": 1.408}, {"member": "Hf0.5Zr0.5O2", "note": "It was cut through a plane of cations, which left at least one face grooved or stepped, with its outer plane only partly filled. Its layers here are equal groups of cations in order of their heights as cut, and one may span two planes.", "r²SCAN+rVV10": 1.888, "r²SCAN": 1.617, "PBEsol": 1.518, "LDA": 1.778, "one-shot HSE06": 1.472}], "agreement": {"margin": 0.02, "all methods": {"on_each_member's_sign": {"agree": 3, "disagree": 0}, "on_each_pair's_order": {"agree": 3, "disagree": 0}}, "r²SCAN against r²SCAN+rVV10": {"on_each_member's_sign": {"agree": 3, "disagree": 0}, "on_each_pair's_order": {"agree": 3, "disagree": 0}, "mean_difference": -0.271, "mean_absolute_difference_as_percent_of_the_mean_size": 14.3, "mean_absolute_difference_in_changes_between_members_as_percent_of_their_mean_size": 12.3}, "PBEsol against r²SCAN+rVV10": {"on_each_member's_sign": {"agree": 3, "disagree": 0}, "on_each_pair's_order": {"agree": 3, "disagree": 0}, "mean_difference": -0.372, "mean_absolute_difference_as_percent_of_the_mean_size": 19.7, "mean_absolute_difference_in_changes_between_members_as_percent_of_their_mean_size": 24.1}, "LDA against r²SCAN+rVV10": {"on_each_member's_sign": {"agree": 3, "disagree": 0}, "on_each_pair's_order": {"agree": 3, "disagree": 0}, "mean_difference": -0.111, "mean_absolute_difference_as_percent_of_the_mean_size": 5.9, "mean_absolute_difference_in_changes_between_members_as_percent_of_their_mean_size": 23.1}, "one-shot HSE06 against r²SCAN+rVV10": {"on_each_member's_sign": {"agree": 3, "disagree": 0}, "on_each_pair's_order": {"agree": 3, "disagree": 0}, "mean_difference": -0.419, "mean_absolute_difference_as_percent_of_the_mean_size": 22.1, "mean_absolute_difference_in_changes_between_members_as_percent_of_their_mean_size": 32.3}}}, {"quantity": "the film's energy over the compound's usual crystal, in meV per cation", "methods_and_checks": ["Single points, in VASP unless another code is named, on r²SCAN+rVV10 structures that the learned potential PET-MAD searched, at 0 K with static nuclei. One-shot HSE06 is HSE06's energy and levels on r²SCAN+rVV10's orbitals, without self-consistency. r²SCAN+rVV10's bare surface energies, as means over Wulff shapes, against 17 measured on oxides, nearly all by calorimetry on powders: 28% off on average (our mark is 25%), and 7 are too large in size; the changes between them are 79% off (mark 50%), and 37 of 49 go the right way. This missed our marks. The measurements disagree too: monoclinic ZrO2 has 3.45 J/m² by its heat of solution (Radha et al., 2009), and 1.93 by that of adsorbing water (Drazin and Castro, 2015). r²SCAN+rVV10's shifts of the outer atoms, against 18 from diffraction on TiO2, Al2O3, MgO and ZnO: 64% off on average (our mark is 40%), and 12 are too large in size; 16 of 18 have the right sign. This missed our marks. A search with twice the effort, from another seed, found a lower form, by over 0.02 J/m², in 0 of 40 bare films that keep their phase. The largest gain was 0.00 J/m², or 0% of their mean surface energy. The records give the forms so found, but a film with no such start may have missed as much."], "members": [{"member": "HfO2", "note": "It was cut through a plane of cations, which left at least one face grooved or stepped, with its outer plane only partly filled. Its layers here are equal groups of cations in order of their heights as cut, and one may span two planes.", "r²SCAN+rVV10": 923.6, "r²SCAN": 816.0, "PBEsol": 762.8, "LDA": 868.1, "one-shot HSE06": 752.4}, {"member": "ZrO2", "note": "It was cut through a plane of cations, which left at least one face grooved or stepped, with its outer plane only partly filled. Its layers here are equal groups of cations in order of their heights as cut, and one may span two planes.", "r²SCAN+rVV10": 847.6, "r²SCAN": 746.9, "PBEsol": 706.6, "LDA": 811.8, "one-shot HSE06": 702.3}, {"member": "Hf0.5Zr0.5O2", "note": "It was cut through a plane of cations, which left at least one face grooved or stepped, with its outer plane only partly filled. Its layers here are equal groups of cations in order of their heights as cut, and one may span two planes.", "r²SCAN+rVV10": 882.1, "r²SCAN": 778.1, "PBEsol": 732.5, "LDA": 837.1, "one-shot HSE06": 725.8}], "agreement": {"margin": 3.0, "all methods": {"on_each_member's_sign": {"agree": 3, "disagree": 0}, "on_each_pair's_order": {"agree": 3, "disagree": 0}}, "r²SCAN against r²SCAN+rVV10": {"on_each_member's_sign": {"agree": 3, "disagree": 0}, "on_each_pair's_order": {"agree": 3, "disagree": 0}, "mean_difference": -104.0, "mean_absolute_difference_as_percent_of_the_mean_size": 11.8, "mean_absolute_difference_in_changes_between_members_as_percent_of_their_mean_size": 9.1}, "PBEsol against r²SCAN+rVV10": {"on_each_member's_sign": {"agree": 3, "disagree": 0}, "on_each_pair's_order": {"agree": 3, "disagree": 0}, "mean_difference": -150.0, "mean_absolute_difference_as_percent_of_the_mean_size": 17.0, "mean_absolute_difference_in_changes_between_members_as_percent_of_their_mean_size": 26.1}, "LDA against r²SCAN+rVV10": {"on_each_member's_sign": {"agree": 3, "disagree": 0}, "on_each_pair's_order": {"agree": 3, "disagree": 0}, "mean_difference": -45.4, "mean_absolute_difference_as_percent_of_the_mean_size": 5.1, "mean_absolute_difference_in_changes_between_members_as_percent_of_their_mean_size": 25.9}, "one-shot HSE06 against r²SCAN+rVV10": {"on_each_member's_sign": {"agree": 3, "disagree": 0}, "on_each_pair's_order": {"agree": 3, "disagree": 0}, "mean_difference": -158.0, "mean_absolute_difference_as_percent_of_the_mean_size": 17.8, "mean_absolute_difference_in_changes_between_members_as_percent_of_their_mean_size": 34.1}}}, {"quantity": "the film's gap, in eV", "methods_and_checks": ["Single points, in VASP unless another code is named, on r²SCAN+rVV10 structures that the learned potential PET-MAD searched, at 0 K with static nuclei. One-shot HSE06 is HSE06's energy and levels on r²SCAN+rVV10's orbitals, without self-consistency. The crystals' ionisation energies in HSE06, one-shot or self-consistent, against 9 from photoemission on oxides and GaN: 7% off on average (our mark is 10%), and 3 are too large in size; the changes between them are 71% off (mark 50%), and 24 of 27 go the right way. This missed our marks. A search with twice the effort, from another seed, found a lower form, by over 0.02 J/m², in 0 of 40 bare films that keep their phase. The largest gain was 0.00 J/m², or 0% of their mean surface energy. The records give the forms so found, but a film with no such start may have missed as much. One-shot gaps are wider than self-consistent ones by 10% in TiO2, 32% in CeO2, and within 5% of them in our other compounds that had both."], "members": [{"member": "HfO2", "note": "It was cut through a plane of cations, which left at least one face grooved or stepped, with its outer plane only partly filled. Its layers here are equal groups of cations in order of their heights as cut, and one may span two planes.", "r²SCAN+rVV10": 4.11, "one-shot HSE06": 5.34}, {"member": "ZrO2", "note": "It was cut through a plane of cations, which left at least one face grooved or stepped, with its outer plane only partly filled. Its layers here are equal groups of cations in order of their heights as cut, and one may span two planes.", "r²SCAN+rVV10": 3.8, "one-shot HSE06": 5.01}, {"member": "Hf0.5Zr0.5O2", "note": "It was cut through a plane of cations, which left at least one face grooved or stepped, with its outer plane only partly filled. Its layers here are equal groups of cations in order of their heights as cut, and one may span two planes.", "r²SCAN+rVV10": 3.92, "one-shot HSE06": 5.14}], "agreement": {"margin": 0.05, "one-shot HSE06 against r²SCAN+rVV10": {"on_each_member's_sign": {"agree": 3, "disagree": 0}, "on_each_pair's_order": {"agree": 3, "disagree": 0}, "mean_difference": 1.22, "mean_absolute_difference_as_percent_of_the_mean_size": 30.9, "mean_absolute_difference_in_changes_between_members_as_percent_of_their_mean_size": 6.5}}}, {"quantity": "the crystal's ionisation energy through the film's faces, as their mean, in eV", "methods_and_checks": ["Single points, in VASP unless another code is named, on r²SCAN+rVV10 structures that the learned potential PET-MAD searched, at 0 K with static nuclei. One-shot HSE06 is HSE06's energy and levels on r²SCAN+rVV10's orbitals, without self-consistency. The crystals' ionisation energies in HSE06, one-shot or self-consistent, against 9 from photoemission on oxides and GaN: 7% off on average (our mark is 10%), and 3 are too large in size; the changes between them are 71% off (mark 50%), and 24 of 27 go the right way. This missed our marks. A search with twice the effort, from another seed, found a lower form, by over 0.02 J/m², in 0 of 40 bare films that keep their phase. The largest gain was 0.00 J/m², or 0% of their mean surface energy. The records give the forms so found, but a film with no such start may have missed as much. One-shot gaps are wider than self-consistent ones by 10% in TiO2, 32% in CeO2, and within 5% of them in our other compounds that had both."], "members": [{"member": "HfO2", "note": "It was cut through a plane of cations, which left at least one face grooved or stepped, with its outer plane only partly filled. Its layers here are equal groups of cations in order of their heights as cut, and one may span two planes.", "r²SCAN+rVV10": 7.25, "one-shot HSE06": 8.0}, {"member": "ZrO2", "note": "It was cut through a plane of cations, which left at least one face grooved or stepped, with its outer plane only partly filled. Its layers here are equal groups of cations in order of their heights as cut, and one may span two planes.", "r²SCAN+rVV10": 7.08, "one-shot HSE06": 7.83}, {"member": "Hf0.5Zr0.5O2", "note": "It was cut through a plane of cations, which left at least one face grooved or stepped, with its outer plane only partly filled. Its layers here are equal groups of cations in order of their heights as cut, and one may span two planes.", "r²SCAN+rVV10": 7.14, "one-shot HSE06": 7.89}], "agreement": {"margin": 0.05, "one-shot HSE06 against r²SCAN+rVV10": {"on_each_member's_sign": {"agree": 3, "disagree": 0}, "on_each_pair's_order": {"agree": 3, "disagree": 0}, "mean_difference": 0.75, "mean_absolute_difference_as_percent_of_the_mean_size": 10.5, "mean_absolute_difference_in_changes_between_members_as_percent_of_their_mean_size": 0.0}}}, {"quantity": "the mean surface stress, in N/m", "methods_and_checks": ["Single points, in VASP unless another code is named, on r²SCAN+rVV10 structures that the learned potential PET-MAD searched, at 0 K with static nuclei. One-shot HSE06 is HSE06's energy and levels on r²SCAN+rVV10's orbitals, without self-consistency. It hasn't been checked against measurements. A search with twice the effort, from another seed, found a lower form, by over 0.02 J/m², in 0 of 40 bare films that keep their phase. The largest gain was 0.00 J/m², or 0% of their mean surface energy. The records give the forms so found, but a film with no such start may have missed as much."], "members": [{"member": "HfO2", "note": "It was cut through a plane of cations, which left at least one face grooved or stepped, with its outer plane only partly filled. Its layers here are equal groups of cations in order of their heights as cut, and one may span two planes.", "r²SCAN+rVV10": 1.76}, {"member": "ZrO2", "note": "It was cut through a plane of cations, which left at least one face grooved or stepped, with its outer plane only partly filled. Its layers here are equal groups of cations in order of their heights as cut, and one may span two planes.", "r²SCAN+rVV10": 1.53}, {"member": "Hf0.5Zr0.5O2", "note": "It was cut through a plane of cations, which left at least one face grooved or stepped, with its outer plane only partly filled. Its layers here are equal groups of cations in order of their heights as cut, and one may span two planes.", "r²SCAN+rVV10": 1.66}]}]}